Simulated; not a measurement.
{"formula": "Bi4Ir2O11", "space_group": "P-1", "property": "relaxed structure and formation energy", "method": {"name": "r²SCAN", "program": "dft", "known_error": "On oxides and halides in our tests, it missed measured formation enthalpies by 0.07 eV per atom and volumes by 1% on average. Its competing phases and elements may have used any of our builds. Put on one zero, their energies agreed within 0.13 meV per atom in nine of ten, but about one magnetic run in fifty ended in another state."}, "notes": ["A learned potential took the relaxation's first steps, and DFT finished it. No distortion of lower symmetry was looked for, except any that an order of spins or orbitals brings, so the crystal may be unstable against one.", "The values with spin–orbit coupling rest on a further run, with no atom moved and the spins started along c. All the others leave it out. In our tests on four compounds of Pb, formation energies lay 0.12 eV per atom below measured enthalpies on average without the coupling, and 0.03 below with it.", "The hull is built from a list of measured and predicted phases of these elements, in the same method. Most of those were relaxed by a learned potential and then loosely by DFT, which in a few left the potential's cell as it was.", "In our tests the cohesive energies of 22 transition metals missed by 0.4 eV per atom on average, and a compound carries its elements' errors in proportion.", "Without spin–orbit coupling, which lowers free atoms of Tl, Pb, Bi and Po, the cohesive energy is too high.", "A label such as Bi1 counts that element's sites, in the structure's order.", "The formation energy is relative to rhombohedral Bi, fcc Ir and O₂ molecules.", "Our list of phases has no other structure of this formula, so none was compared.", "Its gap is called direct or indirect in the zone of the magnetic cell, which is twice as large as the crystal's primitive cell and folds its bands.", "The magnetic orders were compared without spin–orbit coupling, which is strong on Ir, and can change which is lowest.", "r²SCAN can choose the wrong magnetic order, or give one to a crystal that really has none."], "caution": "Some of these results are doubtful; see the notes after them.", "structure": {"cell": {"a": 6.568, "b": 7.546, "c": 9.722, "alpha": 79.07, "beta": 88.2, "gamma": 89.99}, "sites": [["Bi", "2i", 0.0145, 0.0482, 0.3258], ["Bi", "2i", 0.1065, 0.5465, 0.3328], ["Bi", "2i", 0.2476, 0.3691, 0.0233], ["Bi", "2i", 0.2502, 0.8706, 0.0231], ["Ir", "2i", 0.4339, 0.2021, 0.69], ["Ir", "2i", 0.4365, 0.6993, 0.6923], ["O", "2i", 0.0398, 0.1009, 0.102], ["O", "2i", 0.0806, 0.6009, 0.1091], ["O", "2i", 0.1387, 0.2386, 0.6663], ["O", "2i", 0.1416, 0.6697, 0.6749], ["O", "2i", 0.267, 0.2801, 0.2622], ["O", "2i", 0.269, 0.8413, 0.2668], ["O", "2i", 0.3393, 0.9492, 0.6969], ["O", "2i", 0.3931, 0.1551, 0.889], ["O", "2i", 0.4045, 0.6505, 0.8951], ["O", "2i", 0.4738, 0.5533, 0.2913], ["O", "2i", 0.5003, 0.7521, 0.5014]], "relaxed_in": "r²SCAN", "before_relaxation": {"source": "a guess, made by putting other elements into another crystal's structure, and relaxing or resizing it with learned potentials", "space_group": "P-1", "cell": {"a": 6.565, "b": 7.519, "c": 9.766, "alpha": 78.81, "beta": 87.74, "gamma": 89.94}, "sites": [["Bi", "2i", 0.008, 0.0452, 0.3236], ["Bi", "2i", 0.0989, 0.5437, 0.3314], ["Bi", "2i", 0.2487, 0.3698, 0.022], ["Bi", "2i", 0.2491, 0.8724, 0.0214], ["Ir", "2i", 0.4402, 0.2032, 0.6881], ["Ir", "2i", 0.4419, 0.7018, 0.6906], ["O", "2i", 0.0421, 0.0966, 0.1012], ["O", "2i", 0.0794, 0.6036, 0.1084], ["O", "2i", 0.1456, 0.2405, 0.6663], ["O", "2i", 0.1468, 0.6702, 0.6786], ["O", "2i", 0.2631, 0.2769, 0.2662], ["O", "2i", 0.2649, 0.8408, 0.2679], ["O", "2i", 0.3432, 0.9469, 0.711], ["O", "2i", 0.3964, 0.1658, 0.8863], ["O", "2i", 0.4105, 0.6424, 0.8925], ["O", "2i", 0.4664, 0.5493, 0.3036], ["O", "2i", 0.4977, 0.7664, 0.5011]]}}, "values": {"formation_energy_eV_per_atom": -1.109, "energy_above_hull_meV_per_atom": 17, "cohesive_energy_eV_per_atom": 4.32, "band_gap_eV": 0.05, "gap_is_direct": true, "least_direct_gap_eV": 0.05, "density_g_per_cm3": 9.81, "volume_Å3_per_atom": 13.91, "magnetic_order": "antiferromagnetic", "kind_of_order_is_decided_in_this_method": false, "net_moment_μB_per_formula_unit": 0.0, "formation_energy_with_spin_orbit_eV_per_atom": -1.01, "band_gap_with_spin_orbit_eV": 0.0, "dimensions_of_bonding": 3, "is_polar": false, "nearest_neighbours_Å": {"Ir–O": 1.86, "Bi–O": 2.14}, "neighbours": {"Bi1": "6 O at 2.14 to 2.42 Å and 1 Bi at 3.33 Å", "Bi2": "6 O at 2.15 to 2.47 Å", "Bi3 and Bi4": "7 O at 2.28 to 2.53 Å", "Ir1 and Ir2": "6 O at 1.86 to 2.02 Å [IrO₆ octahedron, angles 78 to 102°]", "O1 and O2": "4 Bi at 2.14 to 2.53 Å", "O3 and O4": "1 Ir at 1.97 Å and 2 Bi at 2.29 to 2.37 Å", "O5, O6, O8 and O9": "1 Ir at 1.91 to 2.02 Å and 3 Bi at 2.30 to 2.51 Å", "O7 and O10": "2 Ir at 1.97 to 2.00 Å (143° apart) and 1 Bi at 2.34 to 2.43 Å", "O11": "2 Ir at 1.86 Å (178° apart)"}, "shortest_distances_of_other_pairs_Å": {"Bi–Ir": 3.47, "Ir–Ir": 3.72}, "lowest_mixture_of_other_formulas": [{"formula": "Bi3IrO7", "space_group": "P-1", "share_of_atoms": 0.647, "formation_energy_eV_per_atom": -1.172, "structure_is_by_analogy": true}, {"formula": "Bi3Ir3O11", "space_group": "Pn-3", "share_of_atoms": 0.333, "formation_energy_eV_per_atom": -1.102, "structure_is_from": "the Materials Project"}, {"formula": "O2", "space_group": "C2/m", "share_of_atoms": 0.02, "formation_energy_eV_per_atom": -0.028, "structure_is_from": "the Materials Project"}], "energy_above_that_mixture_meV_per_atom": 17}, "notes_on_the_results": {"notes": ["Through their 6 O, Bi1 and Bi2 each share edges with 4 Bi and 2 Ir, and corners with 1 Bi (Bi–O–Bi 119 to 126°) and 2 Ir. Through their 7 O, Bi3 and Bi4 each share edges with 8 Bi and 1 Ir, and corners with 1 Bi and 2 Ir. Through its 6 O, each Ir shares edges with 3 Bi, and corners with 4 Bi and 3 Ir (Ir–O–Ir 143 to 178°).", "The relaxed crystal is itself among the listed phases, one built by analogy with a form of Bi₄Ta₂O₁₁.", "The magnetic order is undecided, since the lowest states are too close to rank with confidence.", "With spin–orbit coupling any gap is at most 0.02 eV.", "Without a U, the gap in r²SCAN of a compound with moments on an open d shell can be several times too narrow.", "Spin–orbit coupling takes its largest spin moment from 0.41 to 0.27 μB."]}, "run_times": {"relaxation_and_ground_state": ["The learned potential PET-MAD, first guess at the structure, which DFT may not use (34 atoms): 12 s on 4 vCPUs (AMD EPYC).", "r²SCAN single point, 28 runs: from 11 s (34 atoms, 48 k-points, light settings) to 4.5 min (34 atoms, 224 k-points, spin-polarised) on 16 vCPUs (AMD EPYC), summing to 24 min.", "r²SCAN relaxation, 5 runs: from 52 s (34 atoms, 90 k-points, 7 steps) to 5.0 min (34 atoms, 90 k-points, spin-polarised, 9 steps) on 16 vCPUs (AMD EPYC), summing to 14 min.", "r²SCAN single point, 15 runs (spin-polarised, light settings): from 85 s (68 atoms, 24 k-points) to 5.2 min (34 atoms, 48 k-points) on 16 vCPUs (AMD EPYC), summing to 40 min.", "r²SCAN single point with band energies, 4 runs (68 atoms, spin-polarised): from 1.9 min (36 k-points, bands at 16 k-points) to 8.2 min (112 k-points, bands at 171 k-points) on 16 vCPUs (AMD EPYC), summing to 19 min.", "r²SCAN+SOC single point with band energies (68 atoms, 36 k-points, bands at 16 k-points): 1.8 h on 16 vCPUs (AMD EPYC).", "Together these used 55 vCPU-hours."]}}